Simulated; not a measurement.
{"formula": "Zr6CoNi", "space_group": "Amm2", "property": "magnetic ground state among collinear orders", "method": {"name": "r²SCAN", "program": "dft", "known_error": "On metals of V to Ni other than oxides and halides in our tests, it told rightly whether a magnet has a net moment or is an antiferromagnet in 82 of 96, made strong magnets' net moments 14% too large on average, and gave moments to 13 of 22 that have no magnetic order. Its competing phases and elements may have used any of our builds. Put on one zero, their energies agreed within 0.13 meV per atom in nine of ten, but about one magnetic run in fifty ended in another state."}, "notes": ["r²SCAN puts the magnetic metals Cr, Fe and Co too low in energy beside many of their compounds, so one that has been made can seem unstable, most of all where that element is among its competing phases."], "structure": {"cell": {"a": 9.123, "b": 3.227, "c": 10.765}, "sites": [["Zr", "2a", 0, 0, 0], ["Zr", "2b", 0.5, 0, 0.1657], ["Zr", "4c", 0.1939, 0, 0.7207], ["Zr", "4c", 0.3024, 0, 0.4531], ["Co", "2a", 0, 0, 0.3097], ["Ni", "2b", 0.5, 0, 0.8618]], "relaxed_in": "r²SCAN", "starting_structure": "a calculated one from the Open Quantum Materials Database"}, "values": {"magnetic_order": "none", "kind_of_order_is_decided_in_this_method": true, "net_moment_μB_per_formula_unit": 0.0}, "ground_state": {"method": "r²SCAN", "program": "dft", "energy_above_hull_meV_per_atom": 14}, "notes_on_the_results": {"notes": ["No lower state came from starting with parallel or opposed spins."]}}